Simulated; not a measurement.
{"formula": "La", "space_group": "P6_3/mmc", "property": "dilute substitutional solute", "of": {"solute": "Mn"}, "method": {"name": "r²SCAN supercell, relaxed in a fixed cell and corrected for its strain", "program": "dft", "known_error": "In pure non-magnetic metals, plain r²SCAN missed 22 measured heats of solution by 0.13 eV on average and up to 0.5, 32 changes of volume by 0.6 Å³ and up to 3.8, with transition metals' the worst, and 18 bindings with a vacancy by 0.07 eV and up to 0.2, and all three heats at saturation were 0.3 to 0.7 eV too high."}, "notes": ["Those differ slightly, which adds to the error of any difference between the runs, and can by itself fail a check.", "One atom of Mn took the place of one of La in a supercell of 48 atoms that repeats every 12.0 Å, and the atoms were relaxed in the fixed cell. Each of two unlike sites was calculated.", "An element's sites are numbered in the order in which the structure lists them."], "caution": "Some of these results are doubtful; see the notes after them.", "values": {"heat_of_solution_from_its_element_eV": null, "heat_of_solution_at_saturation_eV": null, "change_of_volume_Å3_per_solute_atom": null}, "structure": {"cell": {"a": 3.782, "c": 12.036}, "sites": [["La", "2a", 0, 0, 0], ["La", "2c", "1/3", "2/3", 0.25]], "relaxed_in": "r²SCAN", "starting_structure": "a measured one from the Crystallography Open Database"}, "ground_state": {"method": "r²SCAN", "program": "dft", "energy_above_hull_meV_per_atom": 0, "magnetic_order": "none"}, "notes_on_the_results": {"notes": ["Another defect let the crystal relax to a form that is 5 meV per atom lower, so the crystal may be unstable, though in a metal so small a gain may come from the sampling of k-points.", "The cell has moments, which the pure crystal lacks, and would swell markedly, though the solute's nearest atoms move inwards. So the whole cell has probably taken a magnetic state, whose gain in energy then counts in the heat. The numbers below are only as calculated, and none counts as a value.", "Its heat of solution on La2 is −0.60 eV, counted from antiferromagnetic δ-Mn (space group Im-3m, lower in r²SCAN than its usual form), so dissolving it gives off heat. The heat would be −0.32 eV on La1. At saturation the heat on La2 is −0.57 eV, with a chemical potential, counted from the element at 0 K, of −0.03 eV for Mn, in equilibrium with solid LaMn₅ (structure by analogy). That heat depends on how stable solid LaMn₅ really is, for which only a predicted structure was used.", "With the Mn on La2, relaxing moves the nearest atoms: 12 La by 0.06 to 0.19 Å inwards. The Mn ends 0.04 Å off the site, and as nearest neighbours has 12 La at 3.52 to 3.72 Å. By the cell's stress and the host's bulk modulus, each atom of Mn would swell the crystal by 17.9 Å³, or 48% of a mean atom's volume. The Mn has a moment of 4.65 μB. A real solute's may fluctuate or be screened, which this calculation can't show, and its size and heat depend on it. The cell has a net moment of 3.94 μB, along the solute's.", "On La1 the Mn would change the volume by +15.8 Å³, has a moment of 4.66 μB, and has 12 La at 3.53 to 3.79 Å.", "No site between the atoms was calculated. Each cell was relaxed again after the Mn had been pushed 0.3 Å off its place, so that no symmetry could hold it. That lowered the cell's energy by 0.89 eV for the lone Mn on La2 and 0.96 eV for the lone Mn on La1, and the results above are for those forms. A lower form may still have been missed. Zero-point motion and the entropy of vibrations are left out."]}, "run_times": {"this_property": ["Choice of a supercell: 3 s on 16 vCPUs (Intel Xeon).", "r²SCAN single point, 3 runs (4 atoms, 1,500 k-points): 8 to 15 s each on 4 vCPUs (AMD EPYC), summing to 37 s.", "r²SCAN relaxation in a fixed cell, 10 runs (48 atoms, 12 k-points): from 24 s (4 steps) to 33 min (spin-polarised, 7 steps) on 16 vCPUs (AMD EPYC), summing to 63 min.", "r²SCAN single point, 6 runs (48 atoms, spin-polarised): from 79 s to 18 min (both of those: 12 k-points) on 16 vCPUs (AMD EPYC), summing to 56 min.", "r²SCAN single point, 2 runs (48 atoms, 5×5×5 k-mesh, spin-polarised): 43 to 50 min each on 32 vCPUs (AMD EPYC).", "r²SCAN single point (48 atoms, 5×5×5 k-mesh): 47 min on 16 vCPUs (AMD EPYC).", "Together these used 94 vCPU-hours.", "Its runs, timed or not, include those on the perfect crystal, but not any shared ones behind its elements' energies and its competing phases."]}}